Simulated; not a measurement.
{"material": "amorphous SiO₂/largely crystalline HfO₂ with an oxide layer of 50% Ho and 50% Lu", "family": "dipole layers between amorphous silica and largely crystalline hafnia", "design": {"dopant": "Lu", "codopant": "Ho", "share": 50}, "added_cations_1e14_per_cm2": {"Ho": 3.63, "Lu": 3.63}, "method": "Learned potentials made this structure. NEP89 quenched the two films, and PET-MAD relaxed them, and then, with every mass set to 25 u, melted the middle of the stack at 5000 K, held it at 3200 K for 4.5 ps, cooled it to 1400 K in 9 ps and then to 100 K, and relaxed it. r²SCAN in our DFT code at 500 eV (PAW, Γ point, dipole correction) then relaxed it for up to 12 steps, towards 0.12 eV/Å. Atoms tagged 0 stayed where the potentials put them, and those tagged 2 moved as one body. The undoped stacks' and crystalline oxides' values were calculated beforehand in our DFT code, with the same PAW files. A threshold shift is the vacuum step of a blank, which is the same stack with a layer of HfO₂, less this stack's. The learned potential is poor for open 4f shells, so it melted Y in place of Ho, and only the DFT relaxation tells the two apart. There Ho is trivalent, with its 4f electrons held in the core, so their levels are left out of the gap.", "check_against_measurements": "This method missed its check: for six elements, differences between mean shifts were 0.32 V off, where 0.25 was allowed and predicting no change gives 0.44. That supports a large change's direction, and not its size. The other quantities are unchecked. No measured shift was compared for Ho. No measured shift was compared for Lu.", "limits": "There is no silicon channel, gate metal or fixed charge, and the layer was put at the interface by hand. The potentials have no explicit long-range electrostatics. PET-MAD's energies favour large dipoles more than r²SCAN's do, so it probably exaggerates differences between layers. The slab's free faces can set its gap. The melt's height is fixed by an assumed volume for each oxide, which the added thickness mostly repeats.", "note": "This is one small glass. Its step scatters from glass to glass by 0.6 to 1.2 V, depending on the layer, so only the mean of many is a prediction. A state's shares are as our DFT code divides it among the atoms, and another division would give other shares.", "caution": "Some of these results are doubtful; see the notes after them.", "zero_of_the_shifts": "The blank only adds HfO₂ to HfO₂, which should shift nothing, yet its vacuum step lies 0.26 ± 0.05 V from that of the stack with no layer, for an unknown cause. So the zero of these shifts is unsure by about that much, and those from the blank were mostly more negative than the measured ones. This layer's mean shift is negative from the blank and positive from the stack with no layer, so the calculation doesn't show which way it moves a threshold.", "threshold_shift_of_all_cells_V": {"mean": -0.219, "standard_error": 0.072, "cells": 128, "mean_from_the_stack_with_no_layer": 0.046}, "r2SCAN": {"vacuum_step_hafnia_less_silica_eV": -0.984, "slab_gap_eV": 4.314, "highest_filled_state_shares": {"O": 0.88, "Si": 0.0, "Hf": 0.02, "Ho": 0.0, "Lu": 0.09}, "lowest_empty_state_shares": {"O": 0.43, "Si": 0.0, "Hf": 0.55, "Ho": 0.01, "Lu": 0.01}, "threshold_shift_V": -0.718, "largest_force_left_eV_per_angstrom": 0.095, "dopants": {"Ho": {"effective_coordination_number": 5.11, "oxygen_bond_angstrom": 2.235, "share_of_its_oxygens_on_Si": 0.22, "share_of_its_oxygens_on_Hf": 0.78}, "Lu": {"effective_coordination_number": 5.42, "oxygen_bond_angstrom": 2.209, "share_of_its_oxygens_on_Si": 0.15, "share_of_its_oxygens_on_Hf": 0.85}}, "Si_O_Si_bridges": 45, "oxygens_on_one_Si": 6, "O_O_bonds": 0}, "structure_from_the_learned_potentials": {"cell_angstrom": [10.5, 10.5, 29.0], "elements": "O O O O O Si Si Si Si O Si Si O O O O O O O O Si Si O O Si Si O O O O Si O O Si Si O O Si O O Si Si Si Si O Si O O O O O O Si Si O O O Si O O O O O Si O O O O O Si O O Hf O Hf Hf Hf Hf O O O O O O O O O O O Hf O O O O O O O O O O O O O O Hf Hf Hf O O O O O Hf Hf Hf O O O O O Hf Hf Hf Hf Hf Hf O Hf O Hf Hf O O O O O Hf Hf O O Hf O O O O Ho Ho O Ho O Ho O O Lu Lu O O O Lu O O Lu O O", "tags": "01101001111001001110010101100011110000111111101110000111000000000011100122111121112121122122212112121221121221212121121212212222112211112122211211111111111111111111", "positions_angstrom": [[1.5, 6.109, 8.58], [8.903, 3.81, 9.976], [10.319, 10.117, 12.059], [9.453, 1.032, 5.254], [7.792, 6.717, 12.225], [4.208, 8.184, 6.259], [9.647, 2.476, 6.048], [9.298, 6.452, 11.692], [0.581, 8.817, 12.736], [3.447, 9.535, 10.237], [7.37, 3.976, 9.484], [3.072, 6.487, 8.447], [7.533, 4.379, 7.95], [9.953, 2.23, 11.754], [8.498, 3.562, 5.635], [2.8, 2.696, 7.573], [2.265, 1.612, 9.871], [1.124, 3.839, 10.569], [2.023, 8.486, 12.043], [9.347, 2.106, 7.612], [7.524, 4.675, 6.363], [10.087, 3.709, 11.071], [7.769, 8.031, 7.692], [3.87, 3.571, 10.634], [6.704, 9.218, 7.722], [0.267, 7.096, 8.945], [5.625, 6.82, 13.951], [3.265, 4.152, 5.488], [8.193, 6.123, 5.979], [9.105, 8.671, 5.452], [2.402, 2.846, 10.945], [5.756, 3.477, 12.486], [9.163, 0.555, 9.801], [6.456, 10.477, 12.378], [9.963, 10.041, 5.765], [0.976, 9.902, 5.245], [5.645, 8.907, 6.537], [2.952, 1.328, 8.437], [5.725, 0.117, 10.971], [2.268, 2.394, 12.461], [7.022, 7.481, 13.494], [2.465, 8.302, 10.487], [9.356, 0.757, 11.414], [5.479, 3.623, 10.902], [9.658, 6.618, 10.073], [2.338, 2.895, 6.016], [7.911, 0.799, 12.241], [3.314, 6.966, 10.022], [6.317, 4.957, 10.312], [3.351, 7.867, 7.612], [0.69, 3.065, 5.884], [9.98, 10.101, 7.387], [4.397, 5.188, 6.126], [4.859, 10.103, 9.745], [5.824, 9.019, 9.055], [7.992, 7.586, 14.805], [5.934, 4.643, 5.923], [2.359, 10.478, 5.861], [3.961, 5.355, 7.695], [3.424, 9.337, 5.439], [2.252, 0.192, 7.493], [2.692, 1.472, 5.266], [4.458, 0.77, 8.701], [8.807, 7.499, 6.585], [10.143, 7.243, 7.448], [4.354, 6.725, 5.512], [1.058, 8.364, 9.628], [7.139, 4.466, 14.541], [6.453, 2.66, 9.924], [9.003, 0.622, 8.169], [7.481, 0.161, 7.739], [10.193, 7.496, 12.515], [4.106, 4.99, 23.326], [5.256, 3.24, 23.751], [8.012, 8.568, 19.532], [7.092, 2.507, 13.972], [7.804, 4.933, 19.419], [0.24, 10.247, 18.535], [0.006, 3.249, 23.754], [1.535, 10.135, 20.147], [1.736, 8.902, 17.922], [1.779, 3.339, 20.05], [2.814, 3.247, 23.701], [7.632, 3.24, 17.098], [5.577, 4.991, 21.937], [9.755, 1.759, 18.535], [6.47, 5.371, 18.007], [5.576, 8.492, 21.934], [0.003, 10.248, 23.749], [5.621, 10.192, 18.203], [8.061, 10.247, 23.7], [8.103, 8.496, 21.743], [5.577, 1.494, 21.932], [0.749, 8.968, 14.334], [2.811, 10.244, 23.697], [9.297, 10.207, 19.976], [4.604, 9.471, 16.564], [2.855, 1.499, 21.742], [4.037, 10.222, 19.472], [2.854, 8.498, 21.737], [7.142, 0.931, 15.264], [5.253, 10.243, 23.747], [5.251, 6.741, 23.749], [1.954, 4.915, 17.938], [3.021, 5.197, 19.608], [1.442, 10.249, 22.224], [3.278, 1.725, 19.425], [8.104, 4.995, 21.745], [0.002, 6.745, 23.751], [1.736, 6.774, 20.149], [8.06, 6.749, 23.7], [6.735, 10.238, 20.117], [6.695, 3.243, 22.225], [8.104, 1.331, 19.645], [1.445, 3.249, 22.226], [3.992, 6.922, 18.923], [7.357, 6.754, 20.145], [8.106, 1.498, 21.744], [7.444, 0.563, 17.915], [8.063, 3.246, 23.702], [1.982, 5.58, 16.026], [4.104, 8.492, 23.323], [9.354, 8.496, 23.328], [5.602, 3.573, 17.297], [6.691, 6.743, 22.225], [9.357, 4.995, 23.329], [2.81, 6.748, 23.693], [4.109, 1.493, 23.325], [4.248, 3.595, 19.124], [0.585, 3.33, 18.277], [6.692, 10.244, 22.225], [0.326, 8.498, 21.938], [4.83, 1.588, 17.732], [7.09, 3.143, 20.032], [0.439, 3.362, 16.281], [6.527, 8.382, 18.127], [9.358, 1.498, 23.329], [2.749, 8.502, 19.613], [0.327, 1.502, 21.938], [2.855, 4.993, 21.74], [1.44, 6.747, 22.222], [5.346, 2.874, 15.31], [10.343, 10.359, 16.503], [0.326, 4.997, 21.936], [3.022, 7.236, 15.924], [9.666, 8.23, 15.924], [8.906, 4.583, 15.73], [9.469, 8.429, 18.175], [4.889, 4.815, 14.187], [1.813, 1.5, 18.178], [2.334, 9.386, 15.884], [9.755, 4.928, 12.111], [9.054, 2.659, 14.57], [5.076, 7.044, 17.055], [4.881, 0.827, 15.336], [2.753, 0.908, 15.122], [0.093, 6.221, 15.818], [9.569, 4.64, 18.616], [1.572, 2.487, 14.409], [2.549, 4.384, 14.556], [4.473, 5.053, 16.427], [8.791, 1.431, 16.392], [6.718, 8.989, 12.892], [5.587, 0.908, 13.344]]}, "structure_after_r2SCAN": {"cell_angstrom": [10.5, 10.5, 29.0], "elements": "O O O O O Si Si Si Si O Si Si O O O O O O O O Si Si O O Si Si O O O O Si O O Si Si O O Si O O Si Si Si Si O Si O O O O O O Si Si O O O Si O O O O O Si O O O O O Si O O Hf O Hf Hf Hf Hf O O O O O O O O O O O Hf O O O O O O O O O O O O O O Hf Hf Hf O O O O O Hf Hf Hf O O O O O Hf Hf Hf Hf Hf Hf O Hf O Hf Hf O O O O O Hf Hf O O Hf O O O O Ho Ho O Ho O Ho O O Lu Lu O O O Lu O O Lu O O", "tags": "01101001111001001110010101100011110000111111101110000111000000000011100122111121112121122122212112121221121221212121121212212222112211112122211211111111111111111111", "positions_angstrom": [[1.5, 6.109, 8.58], [8.992, 3.96, 9.944], [10.49, 10.199, 12.002], [9.453, 1.032, 5.254], [7.888, 6.818, 12.274], [4.208, 8.184, 6.259], [9.647, 2.476, 6.048], [9.381, 6.55, 11.694], [0.723, 8.887, 12.681], [3.517, 9.549, 10.253], [7.445, 4.044, 9.493], [3.072, 6.487, 8.447], [7.533, 4.379, 7.95], [10.077, 2.308, 11.602], [8.498, 3.562, 5.635], [2.8, 2.696, 7.573], [2.279, 1.648, 9.866], [1.233, 3.958, 10.498], [2.124, 8.445, 11.994], [9.347, 2.106, 7.612], [7.524, 4.675, 6.363], [10.201, 3.817, 11.01], [7.769, 8.031, 7.692], [3.964, 3.595, 10.567], [6.704, 9.218, 7.722], [0.299, 7.141, 8.93], [5.938, 7.055, 14.246], [3.265, 4.152, 5.488], [8.193, 6.123, 5.979], [9.105, 8.671, 5.452], [2.476, 2.926, 10.878], [5.887, 3.628, 12.453], [9.234, 0.532, 9.773], [6.62, 10.596, 12.335], [9.963, 10.041, 5.765], [0.976, 9.902, 5.245], [5.645, 8.907, 6.537], [2.952, 1.328, 8.437], [5.825, 0.142, 10.952], [2.339, 2.497, 12.39], [7.277, 7.673, 13.572], [2.539, 8.309, 10.439], [9.51, 0.818, 11.349], [5.558, 3.697, 10.881], [9.689, 6.73, 10.075], [2.338, 2.895, 6.016], [8.075, 0.891, 12.16], [3.362, 6.953, 10.006], [6.364, 5.034, 10.262], [3.351, 7.867, 7.612], [0.69, 3.065, 5.884], [9.98, 10.101, 7.387], [4.397, 5.188, 6.126], [4.916, 10.131, 9.755], [5.838, 9.018, 9.058], [8.339, 7.81, 14.787], [5.934, 4.643, 5.923], [2.359, 10.478, 5.861], [3.961, 5.355, 7.695], [3.424, 9.337, 5.439], [2.252, 0.192, 7.493], [2.692, 1.472, 5.266], [4.458, 0.77, 8.701], [8.807, 7.499, 6.585], [10.143, 7.243, 7.448], [4.354, 6.725, 5.512], [1.14, 8.401, 9.57], [7.482, 4.655, 14.38], [6.574, 2.716, 9.97], [9.003, 0.622, 8.169], [7.481, 0.161, 7.739], [10.269, 7.608, 12.506], [4.656, 5.211, 23.108], [5.806, 3.46, 23.532], [8.516, 8.787, 19.334], [7.404, 2.679, 13.843], [8.298, 5.157, 19.221], [0.739, 10.468, 18.361], [0.556, 3.47, 23.536], [2.074, 10.382, 19.93], [2.221, 9.11, 17.731], [2.289, 3.544, 19.845], [3.364, 3.467, 23.483], [8.102, 3.404, 16.919], [6.127, 5.211, 21.719], [10.244, 1.959, 18.343], [7.035, 5.598, 17.737], [6.126, 8.713, 21.716], [0.553, 10.468, 23.531], [6.12, 10.364, 18.024], [8.611, 10.467, 23.482], [8.653, 8.717, 21.525], [6.128, 1.714, 21.714], [1.006, 9.079, 14.248], [3.362, 10.464, 23.479], [9.795, 10.434, 19.783], [5.01, 9.645, 16.419], [3.406, 1.719, 21.524], [4.559, 10.41, 19.299], [3.404, 8.718, 21.519], [7.506, 1.131, 15.121], [5.804, 10.463, 23.529], [5.801, 6.961, 23.531], [2.396, 5.112, 17.74], [3.525, 5.431, 19.367], [1.992, 10.469, 22.006], [3.768, 1.908, 19.231], [8.655, 5.215, 21.527], [0.552, 6.966, 23.532], [2.26, 6.991, 19.934], [8.61, 6.97, 23.482], [7.238, 10.45, 19.906], [7.245, 3.463, 22.007], [8.59, 1.552, 19.425], [1.995, 3.47, 22.008], [4.476, 7.145, 18.65], [7.849, 6.976, 19.931], [8.656, 1.719, 21.526], [7.95, 0.728, 17.717], [8.614, 3.467, 23.484], [2.353, 5.805, 15.854], [4.654, 8.712, 23.105], [9.905, 8.716, 23.11], [6.065, 3.807, 17.162], [7.241, 6.963, 22.007], [9.908, 5.216, 23.111], [3.36, 6.968, 23.475], [4.66, 1.713, 23.107], [4.747, 3.808, 18.932], [1.057, 3.531, 18.114], [7.243, 10.464, 22.006], [0.876, 8.718, 21.72], [5.324, 1.774, 17.579], [7.581, 3.365, 19.814], [0.755, 3.524, 16.124], [7.051, 8.583, 17.892], [9.908, 1.718, 23.111], [3.276, 8.706, 19.387], [0.878, 1.722, 21.72], [3.405, 5.213, 21.522], [1.99, 6.967, 22.004], [5.727, 3.092, 15.213], [10.816, 10.544, 16.333], [0.876, 5.217, 21.718], [3.382, 7.436, 15.67], [10.055, 8.385, 15.852], [9.267, 4.746, 15.556], [10.001, 8.608, 18.04], [5.223, 4.993, 14.144], [2.316, 1.721, 17.964], [2.682, 9.54, 15.684], [9.878, 5.026, 12.073], [9.392, 2.854, 14.373], [5.593, 7.298, 16.696], [5.214, 1.044, 15.294], [3.118, 1.054, 14.995], [0.445, 6.388, 15.676], [10.067, 4.832, 18.487], [1.916, 2.657, 14.388], [2.955, 4.535, 14.454], [4.883, 5.258, 16.335], [9.244, 1.615, 16.186], [6.892, 9.126, 12.907], [5.808, 1.094, 13.271]]}, "notes_on_the_results": {"known_limit": "Where our DFT code holds a lanthanide's 4f shell in the core, it uses pslibrary's PAW files with an added f projector. That projector was set by agreement with VASP, so a repeat in VASP isn't wholly independent. "}, "run_times": ["melt and quench of 2 cells with the learned potential PET-MAD, 64 runs (164 atoms): 3,390 to 8,119 s each on 4 vCPUs (AMD EPYC).", "r²SCAN relaxation in our DFT code, 128 runs (164 atoms): 139 to 1,400 s each on 16 vCPUs (AMD EPYC, Intel Xeon).", "HSE06 single point in our DFT code, 4 runs (164 atoms): 642 to 1,086 s each on 16 vCPUs (AMD EPYC, Intel Xeon)."]}